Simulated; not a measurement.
{"material": "amorphous Sn₆₅Zn₂₂W₁₃ oxide", "family": "amorphous oxide semiconductors", "design": {"base": "Sn", "second": "Zn", "second_percent": 22, "third": "W", "third_percent": 13, "fourth": null, "fourth_percent": 0}, "nominal_atomic_percent": {"O": 65.64, "Sn": 22.34, "W": 4.47, "Zn": 7.56}, "method": "One cell of this glass, which learned potentials quenched from the melt and DFT then relaxed. One cell's values scatter about the glass's. Springs kept the hot anions from pairing. So fast a quench leaves more disorder than a real glass has, and the composition may really crystallise or unmix. VASP then calculated the cells in r²SCAN+rVV10 at one k-point, without spin. A cell counts as relaxed if no force is over 0.15 eV/Å. A learned potential proposes how the ions follow a strain or a field, and directions in which it slides are pinned. That can leave one cell's modulus a fifth too high. The moduli are Voigt's averages, an upper bound. Neighbours are counted within 1.32 times the cation's usual distance to its three nearest anions, and their means are over the cations. The mean bond length averages each kind of bond's median. The formation energy is from the elements' crystals and molecules, whose runs had their own cutoff and k-meshes, with no correction. The electrons' responses are plain r²SCAN's. ε∞ is from our DFT code, by perturbation theory on a 3×3×3 mesh, with the cells as VASP had relaxed them. The ions' part of κ is VASP's, with Born charges from a finite field at one k-point. The spectrum is VASP's, of independent electrons on a 3×3×3 mesh, with the empty bands raised by HSE06's shift. Tauc's line is fitted where α is 30,000 to 200,000 per cm, and no gap is given where it ends well below the cells' lowest transitions. The index is at 633 nm, from our DFT code's ε∞, with that spectrum's dispersion.", "check_against_measurements": {"summary": "Against measurements on dense films and bulk glasses of oxides and oxynitrides, this method's mean error, and its root-mean-square error in a change, were: density 1% low and 5% (45 cases); Young's modulus 18% low and 21% (29 cases); index 1% high and 3% (34 cases); dielectric constant κ 3% low and 37% (76 cases); Tauc gap 13% low and 23% (31 cases, and 1 with no value). Over amorphous materials of all sorts, they were 1% high and 2% for 50 bond lengths, and 1% high and 13% for 53 coordination numbers. No formation energy or thermal conductivity was compared. Those cases had ε∞ from VASP's finite field at one k-point, so the index and κ with our DFT code's ε∞ haven't been compared with measurements.", "properties": {"density": {"bar": "met", "least_change_taken_as_resolved": "12%"}, "Young's modulus": {"bar": "missed, with an error in a change of 21% (23% among films), against a bar of 11% and 64% for predicting no change", "least_change_taken_as_resolved": "26%"}, "refractive index": {"bar": "missed, with an error in a change of 4.1% among films, against a bar of 3.5% and 19% for predicting no change", "least_change_taken_as_resolved": "7%"}, "dielectric constant κ": {"bar": "missed, with an error in a change of 37% (45% among films), against a bar of 15% and 90% for predicting no change", "least_change_taken_as_resolved": "57%"}, "mean bond length": {"bar": "missed, with an error in a change of 2.7% among films, against a bar of 2% and 22% for predicting no change", "least_change_taken_as_resolved": "4%"}, "mean coordination number": {"bar": "missed, with an error in a change of 13% (15% among films), against a bar of 10% and 69% for predicting no change", "least_change_taken_as_resolved": "17%"}}}, "atoms_in_the_cell": {"O": 66, "Sn": 22, "W": 5, "Zn": 7}, "density_g_per_cm3": 6.54, "youngs_modulus_gpa": 112.539, "mean_coordination": 5.559, "mean_bond_length_angstrom": 2.032, "formation_energy_ev_per_atom": -1.815, "static_dielectric_constant": 14.922, "refractive_index": 2.115, "tauc_gap_ev": 2.983, "bulk_modulus_gpa": 95.626, "shear_modulus_gpa": 43.156, "electronic_dielectric_constant": 4.264, "hse06_gap_between_levels_at_gamma_ev": 2.82, "failures": [], "structure_from_the_learned_potential": {"cubic_cell_side_angstrom": 10.886, "positions_angstrom": {"O": [[8.263, 8.672, 9.247], [3.756, 7.132, 0.54], [2.229, 2.331, 9.979], [5.337, 0.798, 4.675], [1.625, 5.426, 10.76], [8.968, 10.453, 0.116], [1.92, 2.296, 1.617], [9.129, 5.947, 6.953], [0.612, 8.977, 3.466], [2.747, 0.315, 5.035], [8.795, 5.25, 4.001], [3.045, 0.877, 7.943], [6.82, 7.326, 1.028], [3.928, 10.672, 10.452], [10.748, 8.279, 10.719], [7.484, 10.022, 6.45], [2.134, 8.29, 9.174], [3.386, 0.285, 2.32], [10.841, 3.163, 9.222], [1.985, 3.198, 7.481], [4.624, 9.522, 7.336], [5.82, 8.663, 9.827], [3.241, 5.056, 6.317], [4.872, 2.228, 6.687], [8.081, 3.31, 8.324], [5.367, 1.819, 1.556], [0.804, 5.867, 5.039], [6.891, 3.432, 3.388], [9.666, 10.573, 4.783], [9.183, 2.314, 2.966], [1.013, 10.84, 9.643], [5.395, 4.68, 0.311], [10.536, 1.927, 0.476], [5.065, 4.335, 8.301], [6.284, 10.332, 1.029], [6.703, 7.223, 7.106], [9.234, 7.748, 5.213], [0.881, 7.038, 1.774], [9.585, 0.751, 8.551], [5.394, 5.791, 3.009], [7.326, 2.191, 10.696], [0.769, 10.346, 1.301], [9.925, 5.746, 9.529], [3.128, 7.078, 3.126], [4.473, 7.233, 5.496], [7.403, 10.659, 3.408], [10.591, 8.285, 8.084], [4.955, 9.035, 3.215], [4.994, 2.424, 9.774], [7.062, 5.723, 9.46], [1.354, 8.689, 5.953], [6.621, 0.215, 8.768], [7.675, 2.113, 5.831], [0.907, 5.908, 7.587], [6.857, 7.648, 4.293], [7.922, 4.464, 1.253], [9.172, 8.665, 2.083], [1.841, 3.378, 4.583], [4.362, 6.84, 8.817], [10.583, 4.361, 1.834], [0.79, 1.05, 3.722], [4.315, 3.077, 3.767], [10.728, 3.651, 6.413], [0.68, 0.131, 6.947], [6.223, 4.917, 5.79], [3.135, 4.653, 1.916]], "Sn": [[6.555, 9.178, 7.974], [5.446, 0.111, 2.776], [5.36, 3.805, 2.122], [9.78, 4.338, 8.029], [10.88, 7.245, 6.279], [0.842, 3.514, 0.23], [2.672, 1.809, 3.516], [6.6, 3.781, 9.663], [3.747, 2.789, 8.323], [10.059, 9.812, 9.402], [5.589, 6.649, 10.466], [4.937, 5.969, 7.131], [7.773, 6.221, 5.474], [4.224, 0.316, 6.359], [0.757, 6.847, 9.425], [5.97, 2.892, 5.121], [0.935, 1.552, 8.328], [2.341, 0.626, 0.407], [8.099, 9.324, 4.694], [5.775, 0.808, 10.548], [0.791, 10.415, 5.014], [7.634, 8.986, 0.441]], "W": [[8.946, 4.099, 2.596], [4.951, 7.342, 3.804], [0.049, 8.73, 1.795], [2.591, 6.275, 1.562], [1.541, 4.45, 5.955]], "Zn": [[1.608, 9.455, 7.768], [7.899, 1.244, 7.549], [9.03, 1.552, 10.302], [8.517, 1.234, 4.397], [3.9, 8.947, 9.345], [8.454, 6.816, 8.739], [10.658, 1.242, 2.188]]}}, "structure_relaxed_by_dft": {"cubic_cell_side_angstrom": 10.86, "positions_angstrom": {"O": [[8.246, 8.677, 9.251], [3.743, 7.135, 0.563], [2.22, 2.313, 9.92], [5.354, 0.776, 4.67], [1.63, 5.408, 10.753], [8.968, 10.441, 0.174], [2.01, 2.324, 1.575], [9.11, 5.943, 6.943], [0.615, 8.957, 3.48], [2.744, 0.34, 5.009], [8.773, 5.224, 3.987], [3.022, 0.838, 7.894], [6.786, 7.314, 1.062], [3.915, 10.642, 10.412], [10.696, 8.249, 10.717], [7.522, 9.977, 6.424], [2.119, 8.288, 9.179], [3.363, 0.259, 2.31], [10.798, 3.185, 9.228], [1.984, 3.203, 7.461], [4.629, 9.489, 7.309], [5.819, 8.639, 9.799], [3.239, 5.054, 6.281], [4.871, 2.211, 6.68], [8.038, 3.313, 8.297], [5.334, 1.816, 1.56], [0.782, 5.862, 5.035], [6.882, 3.439, 3.358], [9.651, 10.555, 4.704], [9.115, 2.268, 2.878], [1.013, 10.799, 9.582], [5.398, 4.67, 0.318], [10.59, 1.85, 0.454], [5.046, 4.307, 8.272], [6.253, 10.297, 1.019], [6.698, 7.209, 7.097], [9.24, 7.727, 5.192], [0.854, 6.986, 1.806], [9.551, 0.763, 8.559], [5.378, 5.756, 3.019], [7.298, 2.189, 10.675], [0.79, 10.275, 1.288], [9.902, 5.75, 9.517], [3.1, 7.038, 3.147], [4.467, 7.23, 5.499], [7.373, 10.617, 3.362], [10.559, 8.287, 8.069], [4.919, 8.996, 3.168], [4.962, 2.413, 9.763], [7.042, 5.723, 9.435], [1.385, 8.721, 5.971], [6.603, 0.227, 8.729], [7.675, 2.121, 5.806], [0.932, 5.913, 7.574], [6.843, 7.625, 4.272], [7.942, 4.473, 1.197], [9.127, 8.62, 2.143], [1.824, 3.376, 4.564], [4.333, 6.802, 8.812], [10.579, 4.306, 1.843], [0.779, 1.069, 3.676], [4.305, 3.061, 3.787], [10.696, 3.633, 6.426], [0.625, 0.2, 6.894], [6.221, 4.904, 5.782], [3.165, 4.63, 1.911]], "Sn": [[6.556, 9.163, 7.945], [5.411, 0.102, 2.763], [5.313, 3.796, 2.127], [9.733, 4.343, 8.024], [0.027, 7.271, 6.274], [0.861, 3.491, 0.247], [2.657, 1.814, 3.482], [6.569, 3.779, 9.646], [3.729, 2.753, 8.3], [10.028, 9.798, 9.404], [5.574, 6.644, 10.452], [4.93, 5.952, 7.12], [7.766, 6.214, 5.462], [4.223, 0.305, 6.327], [0.758, 6.842, 9.408], [5.966, 2.893, 5.114], [0.88, 1.581, 8.296], [2.324, 0.612, 0.393], [8.105, 9.289, 4.639], [5.757, 0.799, 10.516], [0.796, 10.424, 4.993], [7.633, 8.967, 0.487]], "W": [[8.908, 4.075, 2.575], [4.932, 7.317, 3.795], [0.042, 8.674, 1.812], [2.58, 6.247, 1.566], [1.533, 4.444, 5.946]], "Zn": [[1.632, 9.532, 7.789], [7.886, 1.254, 7.524], [9.012, 1.577, 10.319], [8.466, 1.225, 4.351], [3.896, 8.908, 9.329], [8.432, 6.826, 8.714], [10.561, 1.135, 2.164]]}}, "run_times": ["melt and quench on the learned potential PET-MAD-S 1.6, 6 runs (98 to 101 atoms): 2,464 to 4,513 s each on 16 vCPUs (AMD EPYC, Intel Xeon).", "r²SCAN response to a field in our DFT code, 4 runs (98 to 101 atoms): 29 to 32 s each on one H100."]}